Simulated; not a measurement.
{"formula": "YPSe3S", "space_group": "P-1", "property": "point defect", "of": {"defect": "Ho on Y's site"}, "method": {"name": "HSE06 supercell at one k-point, with the atoms held where r²SCAN+rVV10 left them after a search in PBEsol, and corrected for its size, with the 4f electrons of Ho held in the core, as many as Ho³⁺ has", "program": "VASP 6.6.1, with our DFT code for the band gap and the permittivities, and pydefect 0.10.1 for the correction", "known_error": "This sort of defect wasn't checked systematically, but donors' levels deeper than 0.1 eV were 0.3 eV from measured ones on average, and anion vacancies' 0.5 eV; any level at which the 4f shell of Ho gains or loses an electron is missing, and so is any charge that needs one."}, "notes": ["Charges from +2 to −2 were calculated, in a supercell of 48 atoms whose images lie 11.0 Å apart. There, at one mean-value k-point, away from Γ, VASP relaxed 17 defect structures with PBEsol, and then, with r²SCAN+rVV10, the best at each charge that the defect held. A relaxation stops, often at its first step in the second functional, once it is predicted to gain under 4 meV more in the first or 8 meV in the second, and that gain is counted. One that runs out of steps may have up to 50 meV left. The size correction (after Kumagai and Oba) uses a static permittivity of 5.5 to 10.8 by axis.", "The 4f electrons of Ho are held in the core, so any band edge, level or trapping that they would bring is left out.", "An electron that might trap itself beside it wasn't sought. Only the nearest neighbours are listed, so longer bonds may be left out.", "The remaining notes are on the crystal's structure and ground state.", "The gap in r²SCAN+rVV10 is typically 20 to 30% too narrow, by our tests."], "caution": "Some of these results are doubtful; see the notes after them.", "values": {"host_band_gap_eV": 2.15, "stable_charges": null, "transition_levels": [{"charges": "+1/0", "above_valence_band_eV": null, "below_conduction_band_eV": null}]}, "structure": {"cell": {"a": 6.664, "b": 6.819, "c": 7.162, "alpha": 84.92, "beta": 88.39, "gamma": 80.21}, "sites": [["Y", "2i", 0.2122, 0.1963, 0.0662], ["P", "2i", 0.3076, 0.7704, 0.7986], ["Se", "2i", 0.0753, 0.0421, 0.7341], ["Se", "2i", 0.1225, 0.533, 0.7679], ["Se", "2i", 0.4276, 0.2614, 0.3846], ["S", "2i", 0.3949, 0.7772, 0.0727]], "relaxed_in": "r²SCAN+rVV10", "starting_structure": "a calculated one from the Open Quantum Materials Database"}, "ground_state": {"method": "r²SCAN+rVV10", "program": "our DFT code", "energy_above_hull_meV_per_atom": 15, "magnetic_order": "none"}, "notes_on_the_results": {"notes": ["VASP then ran HSE06 on two of the defect's structures and on the perfect cell, with the atoms held. Those are the states that were stable in r²SCAN or might become so, and the hybrid hasn't tested any other charge. The valence-band top is the perfect cell's highest level, moved by r²SCAN's step from its k-point to the true top, and the gap of 2.1 eV is HSE06's by our DFT code.", "The study in r²SCAN has these doubts. A hole traps itself beside it by 0.28 eV, and in the perfect crystal by 0.25 eV, so the defect hardly binds it, and the energy and levels at a charge of +1 aren't counted. The hybrid ran only on its structures, so a level beside a charge of +1 isn't settled here either.", "As the Fermi level rises through the gap, the defect's charge seems to go from +1 to 0. (+1/0) isn't settled, and came out 0.18 eV above the valence-band top and 1.97 eV below the conduction-band bottom. No negative state was found to be stable in the gap.", "Counting from the valence-band top, the study from r²SCAN+rVV10's energies, in the same gap, has (+1/0) at 0.28 eV. That study's energy at a charge of +1 isn't plain r²SCAN's, whose self-interaction tends to spread a carrier. The trapped hole's energy is taken from its orbital, as calculated in the same structure without that carrier. Not all of that study's levels are settled.", "At a charge of 0, it has 2 S at 2.79 to 2.89 Å, 5 Se at 2.82 to 2.96 Å and 1 P at 3.41 Å, where Y had 2 S at 2.80 to 2.91 Å, 5 Se at 2.83 to 2.99 Å and 1 P at 3.42 Å. At a charge of +1, with one unpaired electron and 82% of the atoms' spin on two Se, it has 2 S at 2.78 to 2.94 Å, 5 Se at 2.81 to 2.96 Å and 1 P at 3.41 Å, where Y had 2 S at 2.80 to 2.91 Å, 5 Se at 2.83 to 2.99 Å and 1 P at 3.42 Å.", "The remaining notes are on the crystal's structure and ground state.", "Another structure of this formula, one from OQMD in space group P-1 too but with its atoms arranged differently, lies 13 meV per atom below the crystal."]}, "run_times": {"this_property": ["Our DFT code, r²SCAN single point (12 atoms, 36 k-points): 11 s on 4 vCPUs (AMD EPYC).", "Our DFT code, r²SCAN single point (12 atoms, 140 k-points): 12 s on 16 vCPUs (AMD EPYC).", "Our DFT code, r²SCAN single point with band energies, 2 runs (12 atoms, 36 k-points): 9 s (bands at 66 k-points) and 17 s (bands at 126 k-points) on 16 vCPUs (AMD EPYC).", "Our DFT code, r²SCAN single point with band energies, 3 runs (12 atoms): from 16 s (60 k-points, bands at 4 k-points) to 18 s (36 k-points, bands at 15 k-points) on 4 vCPUs (AMD EPYC), summing to 51 s.", "Our DFT code, HSE06 single point with band energies (12 atoms, 36 k-points, bands at 5 k-points): 3.5 min on 16 vCPUs (AMD EPYC).", "Our DFT code, r²SCAN DFPT Γ-point phonons, permittivity and Born charges with their ground state (12 atoms, 48 k-points, further k-points of its own for the field's response): 71 s on 16 vCPUs (Intel Xeon).", "pydefect, finite-size charge corrections, 22 runs: 2 to 4 s each on 4 vCPUs, summing to 66 s.", "Its runs, timed or not, include those on the perfect crystal, and the semilocal search for the defect's structures."]}}